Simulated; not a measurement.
{"formula": "BaAl2(CO3)2(OH)4·3H2O", "space_group": "P-1", "property": "electric field gradients and quadrupole couplings", "method": {"name": "r²SCAN+rVV10", "program": "dft", "known_error": "In our tests on 74 crystals, 83 quadrupole couplings of various elements lay typically 10% from the measured ones, and within 25% four times in five, though small ones can be far off."}, "notes": ["The gradients are for atoms at rest. Vzz is the tensor's principal value of largest size. A coupling is the size of eQVzz/h, for the isotope's tabulated quadrupole moment Q (Stone, IAEA, INDC(NDS)-0833, 2021). A site's number counts its element's sites in the structure's order.", "Our tests had no ²H. Where water or a CH₃, NH₃ or NH₄ group turns, a measured coupling is an average, and can be far smaller.", "The remaining notes are on the crystal's structure and ground state.", "The gap in r²SCAN+rVV10 is typically 20 to 30% too narrow, by our tests."], "caution": "Some of these results are doubtful; see the notes after them.", "values": {"sites": {"Ba": {"Vzz_1e21_V_per_m2": 5.17, "asymmetry": 0.85, "isotope": "137Ba", "quadrupole_coupling_size_MHz": 29.5, "highest_NQR_line_MHz": 16.5}, "Al1": {"Vzz_1e21_V_per_m2": 0.92, "asymmetry": 0.59, "Vzz_axis": "at 85° to its shortest bond (to O)", "isotope": "27Al", "quadrupole_coupling_size_MHz": 3.27, "highest_NQR_line_MHz": 0.926}, "Al2": {"Vzz_1e21_V_per_m2": 2.4, "asymmetry": 0.58, "Vzz_axis": "towards a neighbouring O", "isotope": "27Al", "quadrupole_coupling_size_MHz": 8.51, "highest_NQR_line_MHz": 2.41}, "Al3": {"Vzz_1e21_V_per_m2": 1.1, "asymmetry": 0.7, "Vzz_axis": "at 89° to its shortest bond (to O)", "isotope": "27Al", "quadrupole_coupling_size_MHz": 3.91, "highest_NQR_line_MHz": 1.09}, "Al4": {"Vzz_1e21_V_per_m2": 1.17, "asymmetry": 0.54, "Vzz_axis": "towards a neighbouring O", "isotope": "27Al", "quadrupole_coupling_size_MHz": 4.15, "highest_NQR_line_MHz": 1.18}, "H1": {"Vzz_1e21_V_per_m2": 3.63, "asymmetry": 0.1, "isotope": "2H", "quadrupole_coupling_size_MHz": 0.251, "highest_NQR_line_MHz": 0.194}, "H2": {"Vzz_1e21_V_per_m2": 3.46, "asymmetry": 0.13, "isotope": "2H", "quadrupole_coupling_size_MHz": 0.239, "highest_NQR_line_MHz": 0.188}, "H3": {"Vzz_1e21_V_per_m2": 2.61, "asymmetry": 0.12, "isotope": "2H", "quadrupole_coupling_size_MHz": 0.18, "highest_NQR_line_MHz": 0.141}, "H4": {"Vzz_1e21_V_per_m2": 3.7, "asymmetry": 0.06, "isotope": "2H", "quadrupole_coupling_size_MHz": 0.256, "highest_NQR_line_MHz": 0.196}, "H5": {"Vzz_1e21_V_per_m2": 3.91, "asymmetry": 0.12, "isotope": "2H", "quadrupole_coupling_size_MHz": 0.27, "highest_NQR_line_MHz": 0.211}, "H6": {"Vzz_1e21_V_per_m2": 3.16, "asymmetry": 0.02, "isotope": "2H", "quadrupole_coupling_size_MHz": 0.218, "highest_NQR_line_MHz": 0.165}, "H7": {"Vzz_1e21_V_per_m2": 3.76, "asymmetry": 0.05, "isotope": "2H", "quadrupole_coupling_size_MHz": 0.26, "highest_NQR_line_MHz": 0.199}, "H8": {"Vzz_1e21_V_per_m2": 3.53, "asymmetry": 0.02, "isotope": "2H", "quadrupole_coupling_size_MHz": 0.244, "highest_NQR_line_MHz": 0.184}, "H9": {"Vzz_1e21_V_per_m2": 4.17, "asymmetry": 0.08, "isotope": "2H", "quadrupole_coupling_size_MHz": 0.288, "highest_NQR_line_MHz": 0.222}, "H10": {"Vzz_1e21_V_per_m2": 3.22, "asymmetry": 0.12, "isotope": "2H", "quadrupole_coupling_size_MHz": 0.222, "highest_NQR_line_MHz": 0.173}, "C1": {"Vzz_1e21_V_per_m2": 2.73, "asymmetry": 0.44}, "C2": {"Vzz_1e21_V_per_m2": 2.8, "asymmetry": 0.3}, "O1": {"Vzz_1e21_V_per_m2": -11.7, "asymmetry": 0.9, "isotope": "17O", "quadrupole_coupling_size_MHz": 7.24, "highest_NQR_line_MHz": 1.95}, "O2": {"Vzz_1e21_V_per_m2": 12.8, "asymmetry": 0.51, "isotope": "17O", "quadrupole_coupling_size_MHz": 7.93, "highest_NQR_line_MHz": 2.27}, "O3": {"Vzz_1e21_V_per_m2": 12.6, "asymmetry": 0.58, "isotope": "17O", "quadrupole_coupling_size_MHz": 7.78, "highest_NQR_line_MHz": 2.2}, "O4": {"Vzz_1e21_V_per_m2": -13.8, "asymmetry": 0.86, "isotope": "17O", "quadrupole_coupling_size_MHz": 8.53, "highest_NQR_line_MHz": 2.31}, "O5": {"Vzz_1e21_V_per_m2": 11.2, "asymmetry": 0.48, "isotope": "17O", "quadrupole_coupling_size_MHz": 6.91, "highest_NQR_line_MHz": 1.99}, "O6": {"Vzz_1e21_V_per_m2": 9.61, "asymmetry": 0.47, "isotope": "17O", "quadrupole_coupling_size_MHz": 5.95, "highest_NQR_line_MHz": 1.71}, "O7": {"Vzz_1e21_V_per_m2": 11.7, "asymmetry": 0.67, "isotope": "17O", "quadrupole_coupling_size_MHz": 7.27, "highest_NQR_line_MHz": 2.03}, "O8": {"Vzz_1e21_V_per_m2": 10.4, "asymmetry": 0.29, "isotope": "17O", "quadrupole_coupling_size_MHz": 6.45, "highest_NQR_line_MHz": 1.91}, "O9": {"Vzz_1e21_V_per_m2": -11.7, "asymmetry": 0.93, "isotope": "17O", "quadrupole_coupling_size_MHz": 7.24, "highest_NQR_line_MHz": 1.93}, "O10": {"Vzz_1e21_V_per_m2": -13.3, "asymmetry": 0.8, "isotope": "17O", "quadrupole_coupling_size_MHz": 8.22, "highest_NQR_line_MHz": 2.25}, "O11": {"Vzz_1e21_V_per_m2": 11.8, "asymmetry": 0.93, "isotope": "17O", "quadrupole_coupling_size_MHz": 7.29, "highest_NQR_line_MHz": 1.95}, "O12": {"Vzz_1e21_V_per_m2": 12.9, "asymmetry": 0.48, "isotope": "17O", "quadrupole_coupling_size_MHz": 8.0, "highest_NQR_line_MHz": 2.3}, "O13": {"Vzz_1e21_V_per_m2": 12.6, "asymmetry": 0.68, "isotope": "17O", "quadrupole_coupling_size_MHz": 7.78, "highest_NQR_line_MHz": 2.17}}}, "structure": {"cell": {"a": 5.633, "b": 9.577, "c": 10.229, "alpha": 116.02, "beta": 95.12, "gamma": 93.28}, "sites": [["Ba", "2i", 0.2238, 0.1368, 0.6712], ["Al", "1a", 0, 0, 0], ["Al", "1c", 0, 0.5, 0], ["Al", "1d", 0.5, 0, 0], ["Al", "1e", 0.5, 0.5, 0], ["H", "2i", 0.0598, 0.214, 0.4039], ["H", "2i", 0.0959, 0.5196, 0.7039], ["H", "2i", 0.1545, 0.7481, 0.499], ["H", "2i", 0.2003, 0.7848, 0.8046], ["H", "2i", 0.2367, 0.4221, 0.417], ["H", "2i", 0.236, 0.2829, 0.0009], ["H", "2i", 0.2542, 0.7061, 0.9657], ["H", "2i", 0.2959, 0.2143, 0.1708], ["H", "2i", 0.347, 0.5601, 0.6781], ["H", "2i", 0.4301, 0.3284, 0.4457], ["C", "2i", 0.28, 0.9568, 0.2281], ["C", "2i", 0.3107, 0.5982, 0.2779], ["O", "2i", 0.0417, 0.8275, 0.546], ["O", "2i", 0.0716, 0.9624, 0.1672], ["O", "2i", 0.0939, 0.5713, 0.2122], ["O", "2i", 0.1819, 0.5764, 0.6596], ["O", "2i", 0.2223, 0.8619, 0.9073], ["O", "2i", 0.2293, 0.3558, 0.9566], ["O", "2i", 0.2598, 0.6253, 0.9985], ["O", "2i", 0.2741, 0.1492, 0.0646], ["O", "2i", 0.2973, 0.9379, 0.3437], ["O", "2i", 0.3063, 0.3242, 0.3693], ["O", "2i", 0.3496, 0.6493, 0.4161], ["O", "2i", 0.4729, 0.9698, 0.1715], ["O", "2i", 0.493, 0.572, 0.2054]], "relaxed_in": "r²SCAN+rVV10", "starting_structure": "a calculated one from the Materials Project"}, "ground_state": {"method": "r²SCAN+rVV10", "program": "dft", "energy_above_hull_meV_per_atom": 0, "magnetic_order": "none"}, "notes_on_the_results": {"notes": ["By Löwdin's projections, Al2's p orbital along the axis of Vzz holds 0.42 electrons, and the two across it 0.40 each on average; Al3's p orbital along the axis of Vzz holds 0.42 electrons, and the two across it 0.40 each on average; Al4's p orbital along the axis of Vzz holds 0.43 electrons, and the two across it 0.40 each on average. These counts move charge from anions to cations, so they compare only between sites with like neighbours, and to about 0.03 electron. In our tests an imbalance of under 0.2 electron followed the gradient poorly.", "Where the asymmetry is near 1, Vzz's sign and axis say little."]}, "run_times": {"this_property": ["r²SCAN+rVV10 single point with electric field gradients (56 atoms, 96 k-points): 28 s on 16 vCPUs (AMD EPYC).", "r²SCAN+rVV10 single point (56 atoms, 96 k-points): 41 s on 16 vCPUs (AMD EPYC).", "Together these used 18 vCPU-minutes."]}}